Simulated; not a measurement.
{"series": "About 7.5 foreign atoms per nm² between two crystals of Al3Ti(112)", "what_changes": "their element", "about": "These values are gathered from the members' own records, and the series may have further members that aren't given here. A pair of members is compared in the methods that have both. The methods disagree on it if two put it in opposite orders, each by more than any stated margin, and it's otherwise too close to tell if one is within that margin. Signs are counted likewise. A percentage is null where the mean size is within the margin. Agreement between methods doesn't show that they're right.", "quantities": [{"quantity": "the specific resistance at 300 K, in fΩ m²", "methods_and_checks": ["Landauer transmission at zero bias between perfect leads, by plane-wave DFT, with every method on one structure. The value is 1/G − (1/G₁ + 1/G₂)/2, where G₁ and G₂ are the ballistic conductances of the two leads alone. A join with foreign atoms is in the lowest form that was found with the conductors' faces free to rearrange, and not as a process would leave it. Leads of one conductor are aligned or twinned, so their clean join has no ordinary grain boundary and little or no resistance, whereas two conductors' has its own. Its values can differ twofold between nearly tied forms, or between repeats. This method missed its lab check. On sharp joins of 27 pairs of elemental metals, the main method differed from the resistances measured in cold, mostly sputtered multilayers by a factor of 1.8 on average, with 16 too high, and several off by over threefold. A magnet counted by a quarter of the sum of its two spins' resistances. Without the 4 pairs that mix most in those samples the mean factor was 1.6. Where two pairs' measurements differ by over 75%, it ordered them rightly 83% of the time. Through a layer of h-BN it was many orders of magnitude under the one measurement, whose transferred sheet may not have been in clean contact. We found no usable measurement for a conducting liner, a residue or a compound's join."], "members": [{"member": "Cl", "note": "It has 7.3 per nm². From the bottom up, the repeat's layers of atoms around the Cl are 9 Al + 3 Ti / 6 Cl / 9 Al + 3 Ti, with 2.5 and 2.5 Å between their mean heights. One plane there is crossed by no bond of under 3.11 Å between the leads' atoms. Other forms, in r²SCAN: 4.24 (0.00 J/m² higher) and 5.71 (0.03 J/m² higher).", "r²SCAN": 6.02, "PBEsol": 5.12, "LAK": 6.49}, {"member": "F", "note": "It has 7.3 per nm². From the bottom up, the repeat's layers of atoms around the F are 9 Al + 3 Ti / 9 Al + 3 Ti / 6 Al + 4 F + 2 Ti (over 1.0 Å) / 2 F / 9 Al + 3 Ti / 9 Al + 3 Ti, with 2.3, 2.1, 1.5, 1.0 and 2.3 Å between their mean heights. The plane there that the fewest bonds between the leads' atoms cross has 64% as many as in the lower crystal, counting a bond as fading from 2.79 to 3.11 Å. r²SCAN's resistance is with spin, and with moments of up to 0.5 μB at or near the join. Without spin the same structure has 2.7 fΩ m² (6% less). PBEsol and LDA lost those moments, which may be an artefact of r²SCAN, so the value without spin is the one to compare across methods. In PBEsol and LDA: some or all of the moments that the run started with faded. The largest moment between the leads is 0.5 μB in r²SCAN, 0.0 μB in PBEsol and 0.0 μB in LDA. Other forms, in r²SCAN: 2.73 (0.00 J/m² higher) and 2.76 (0.01 J/m² higher, and with no moments).", "r²SCAN": 2.86, "PBEsol": 2.57, "LDA": 2.58}, {"member": "O", "note": "It has 7.3 per nm². From the bottom up, the repeat's layers of atoms around the O are 9 Al + 3 Ti / 9 Al + 3 Ti / 9 Al + 3 O + 3 Ti (over 1.5 Å) / 9 Al + 3 O + 3 Ti (over 1.5 Å) / 9 Al + 3 Ti / 9 Al + 3 Ti, with 2.3, 2.4, 2.5, 2.4 and 2.3 Å between their mean heights. The plane there that the fewest bonds between the leads' atoms cross has 46% as many as in the lower crystal, counting a bond as fading from 2.79 to 3.11 Å. r²SCAN's resistance is with spin, and with moments of up to 0.5 μB at or near the join. Without spin the same structure has 1.69 fΩ m² (6% less). PBEsol and LDA lost those moments, which may be an artefact of r²SCAN, so the value without spin is the one to compare across methods. In PBEsol and LDA: some or all of the moments that the run started with faded. The largest moment between the leads is 0.5 μB in r²SCAN, 0.0 μB in PBEsol and 0.0 μB in LDA. Other forms, in r²SCAN: 2.11 (0.03 J/m² higher) and 1.98 (0.03 J/m² higher).", "r²SCAN": 1.8, "PBEsol": 1.73, "LDA": 1.74}], "agreement": {"margin": 0.02, "all methods": {"on_each_member's_sign": {"agree": 3, "disagree": 0}, "on_each_pair's_order": {"agree": 3, "disagree": 0}}, "PBEsol against r²SCAN": {"on_each_member's_sign": {"agree": 3, "disagree": 0}, "on_each_pair's_order": {"agree": 3, "disagree": 0}, "mean_difference": -0.42, "mean_absolute_difference_as_percent_of_the_mean_size": 11.8, "mean_absolute_difference_in_changes_between_members_as_percent_of_their_mean_size": 19.7}, "LDA against r²SCAN": {"on_each_member's_sign": {"agree": 2, "disagree": 0}, "on_each_pair's_order": {"agree": 1, "disagree": 0}, "mean_difference": -0.17, "mean_absolute_difference_as_percent_of_the_mean_size": 7.3, "mean_absolute_difference_in_changes_between_members_as_percent_of_their_mean_size": 20.8}}}, {"quantity": "the least work of separation that was found, with the foreign atoms free to take either face, in J/m²", "methods_and_checks": ["Plane-wave DFT, at 0 K, with the other methods as single points. A join with foreign atoms is in the lowest form that was found with the conductors' faces free to rearrange, and not as a process would leave it. Leads of one conductor are aligned or twinned, so their clean join has no ordinary grain boundary and little or no resistance, whereas two conductors' has its own. Its values can differ twofold between nearly tied forms, or between repeats. The work of separation is the least that was found for a cut at the join, with the foreign atoms free to take any place on either face, so a fast crack may need more. The leads' atoms only relax after each such move, though that can rebuild a face. None comes from or goes to the bulk on parting, so the faces keep any vacancies of the join. Works of adhesion missed our lab check, on 12 similar pairs, nearly all with Cu. Clean cells at 0 K differed from the measurements, most of which were made hot, by 99% of their size on average (10 too high)."], "members": [{"member": "Cl", "note": "It has 7.3 per nm². From the bottom up, the repeat's layers of atoms around the Cl are 9 Al + 3 Ti / 6 Cl / 9 Al + 3 Ti, with 2.5 and 2.5 Å between their mean heights. One plane there is crossed by no bond of under 3.11 Å between the leads' atoms. A small or negative work, as in r²SCAN and RPBE, is unsure, since these methods have no long-range dispersion and only r²SCAN relaxed the gap. A negative one can mean that the rearranged halves lie lower, or that the faces repel at that gap in that method.", "r²SCAN": 0.14, "PBEsol": 0.25, "RPBE": -0.1}, {"member": "F", "note": "It has 7.3 per nm². From the bottom up, the repeat's layers of atoms around the F are 9 Al + 3 Ti / 9 Al + 3 Ti / 6 Al + 4 F + 2 Ti (over 1.0 Å) / 2 F / 9 Al + 3 Ti / 9 Al + 3 Ti, with 2.3, 2.1, 1.5, 1.0 and 2.3 Å between their mean heights. The plane there that the fewest bonds between the leads' atoms cross has 64% as many as in the lower crystal, counting a bond as fading from 2.79 to 3.11 Å.", "r²SCAN": 1.38, "PBEsol": 1.49, "RPBE": 0.93}, {"member": "O", "note": "It has 7.3 per nm². From the bottom up, the repeat's layers of atoms around the O are 9 Al + 3 Ti / 9 Al + 3 Ti / 9 Al + 3 O + 3 Ti (over 1.5 Å) / 9 Al + 3 O + 3 Ti (over 1.5 Å) / 9 Al + 3 Ti / 9 Al + 3 Ti, with 2.3, 2.4, 2.5, 2.4 and 2.3 Å between their mean heights. The plane there that the fewest bonds between the leads' atoms cross has 46% as many as in the lower crystal, counting a bond as fading from 2.79 to 3.11 Å.", "r²SCAN": 1.67, "PBEsol": 1.78, "RPBE": 1.17}], "agreement": {"margin": 0.05, "all methods": {"on_each_member's_sign": {"agree": 2, "disagree": 1}, "on_each_pair's_order": {"agree": 3, "disagree": 0}}, "PBEsol against r²SCAN": {"on_each_member's_sign": {"agree": 3, "disagree": 0}, "on_each_pair's_order": {"agree": 3, "disagree": 0}, "mean_difference": 0.11, "mean_absolute_difference_as_percent_of_the_mean_size": 10.3, "mean_absolute_difference_in_changes_between_members_as_percent_of_their_mean_size": 0.0}, "RPBE against r²SCAN": {"on_each_member's_sign": {"agree": 2, "disagree": 1}, "on_each_pair's_order": {"agree": 3, "disagree": 0}, "mean_difference": -0.397, "mean_absolute_difference_as_percent_of_the_mean_size": 37.3, "mean_absolute_difference_in_changes_between_members_as_percent_of_their_mean_size": 17.0}}}]}